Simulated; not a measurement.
{"formula": "C24H32N2NiO10", "space_group": "P-1", "property": "electric field gradients and quadrupole couplings", "method": {"name": "r²SCAN+rVV10", "program": "our DFT code", "known_error": "In our tests on 74 crystals, none a known magnet or with a U, 83 quadrupole couplings lay typically 10% from the measured ones, but small ones can be far off, and in four salts with nearly degenerate d orbitals Fe's Mössbauer splittings were mostly 1.6 to 3 times too large."}, "notes": ["The gradients are for atoms at rest. Vzz is the tensor's principal value of largest size. A coupling is the size of eQVzz/h, for the isotope's tabulated quadrupole moment Q (Stone, IAEA, INDC(NDS)-0833, 2021). A site's number counts its element's sites in the structure's order.", "The gradient at Ni is less sure than the known error says. In our repeats of gradients over 0.3 × 10²¹ V/m² that passed our other checks, our DFT code's and VASP's sizes differed by over a quarter at 17 of 48 sites of Ni and 12 of 44 of Ir, against 4% of all others.", "The gradients are those of the magnetic state, whose order, uneven filling of the orbitals or slight distortion can give a site a gradient or an asymmetry that the structure's symmetry forbids. Where it makes a site's atoms differ, the largest is given. An NQR line leaves out the hyperfine field of that order, which would split it.", "Our tests had no ²H, and no ¹⁴N in a molecule. Where water or a CH₃, NH₃ or NH₄ group turns, a measured coupling is an average, and can be far smaller.", "The remaining notes are on the crystal's structure and ground state.", "Without a U, the gap in r²SCAN+rVV10 of a compound with moments on an open d shell can be several times too narrow.", "r²SCAN+rVV10 can choose the wrong magnetic order, or give one to a crystal that really has none."], "caution": "Some of these results are doubtful; see the notes after them.", "structure": {"cell": {"a": 7.158, "b": 8.685, "c": 10.76, "alpha": 78.7, "beta": 72.7, "gamma": 71.08}, "sites": [["N", "2i", 0.1005, 0.2199, 0.9371], ["H", "2i", 0.0205, 0.9505, 0.3612], ["H", "2i", 0.1242, 0.2638, 0.3917], ["H", "2i", 0.1476, 0.7185, 0.7141], ["H", "2i", 0.1828, 0.73, 0.1866], ["H", "2i", 0.199, 0.9391, 0.767], ["H", "2i", 0.1923, 0.9971, 0.5435], ["H", "2i", 0.2913, 0.4854, 0.3379], ["H", "2i", 0.2681, 0.6904, 0.4609], ["H", "2i", 0.338, 0.9759, 0.3046], ["H", "2i", 0.3608, 0.9009, 0.8504], ["H", "2i", 0.3597, 0.5701, 0.8656], ["H", "2i", 0.3338, 0.2138, 0.5991], ["H", "2i", 0.3629, 0.4102, 0.5344], ["H", "2i", 0.4581, 0.3196, 0.0231], ["H", "2i", 0.4312, 0.7125, 0.3027], ["H", "2i", 0.4964, 0.2415, 0.4414], ["Ni", "1a", 0, 0, 0], ["C", "2i", 0.0444, 0.3539, 0.8514], ["C", "2i", 0.0759, 0.369, 0.3235], ["C", "2i", 0.0755, 0.621, 0.734], ["C", "2i", 0.1118, 0.6319, 0.2087], ["C", "2i", 0.1382, 0.4838, 0.8228], ["C", "2i", 0.1701, 0.4959, 0.2933], ["C", "2i", 0.2432, 0.2139, 0.9948], ["C", "2i", 0.2904, 0.4708, 0.8855], ["C", "2i", 0.2902, 0.0686, 0.0935], ["C", "2i", 0.3433, 0.3356, 0.9715], ["C", "2i", 0.3789, 0.7541, 0.4003], ["C", "2i", 0.4432, 0.2794, 0.5402], ["O", "2i", 0.1245, 0.0306, 0.6315], ["O", "2i", 0.1975, 0.9624, 0.1096], ["O", "2i", 0.2311, 0.8845, 0.8514], ["O", "2i", 0.2706, 0.9247, 0.3898], ["O", "2i", 0.4151, 0.0609, 0.1573]], "relaxed_in": "r²SCAN+rVV10", "starting_structure": "a measured one from the Crystallography Open Database"}, "values": {"sites": {"N": {"Vzz_1e21_V_per_m2": -6.87, "asymmetry": 0.13, "Vzz_axis": "at 57° to its shortest bond (to C)", "isotope": "14N", "quadrupole_coupling_size_MHz": 3.39, "highest_NQR_line_MHz": 2.66}, "H1": {"Vzz_1e21_V_per_m2": 3.58, "asymmetry": 0.11, "isotope": "2H", "quadrupole_coupling_size_MHz": 0.248, "highest_NQR_line_MHz": 0.192}, "H2": {"Vzz_1e21_V_per_m2": 2.84, "asymmetry": 0.06, "isotope": "2H", "quadrupole_coupling_size_MHz": 0.196, "highest_NQR_line_MHz": 0.15}, "H3": {"Vzz_1e21_V_per_m2": 2.83, "asymmetry": 0.06, "isotope": "2H", "quadrupole_coupling_size_MHz": 0.195, "highest_NQR_line_MHz": 0.149}, "H4": {"Vzz_1e21_V_per_m2": 2.72, "asymmetry": 0.07, "isotope": "2H", "quadrupole_coupling_size_MHz": 0.188, "highest_NQR_line_MHz": 0.144}, "H5": {"Vzz_1e21_V_per_m2": 2.85, "asymmetry": 0.12, "isotope": "2H", "quadrupole_coupling_size_MHz": 0.197, "highest_NQR_line_MHz": 0.154}, "H6": {"Vzz_1e21_V_per_m2": 3.43, "asymmetry": 0.12, "isotope": "2H", "quadrupole_coupling_size_MHz": 0.237, "highest_NQR_line_MHz": 0.184}, "H7": {"Vzz_1e21_V_per_m2": 2.91, "asymmetry": 0.05, "isotope": "2H", "quadrupole_coupling_size_MHz": 0.201, "highest_NQR_line_MHz": 0.154}, "H8": {"Vzz_1e21_V_per_m2": 2.68, "asymmetry": 0.08, "isotope": "2H", "quadrupole_coupling_size_MHz": 0.185, "highest_NQR_line_MHz": 0.143}, "H9": {"Vzz_1e21_V_per_m2": 2.83, "asymmetry": 0.17, "isotope": "2H", "quadrupole_coupling_size_MHz": 0.196, "highest_NQR_line_MHz": 0.155}, "H10": {"Vzz_1e21_V_per_m2": 3.41, "asymmetry": 0.1, "isotope": "2H", "quadrupole_coupling_size_MHz": 0.235, "highest_NQR_line_MHz": 0.183}, "H11": {"Vzz_1e21_V_per_m2": 2.8, "asymmetry": 0.05, "isotope": "2H", "quadrupole_coupling_size_MHz": 0.193, "highest_NQR_line_MHz": 0.148}, "H12": {"Vzz_1e21_V_per_m2": 2.7, "asymmetry": 0.02, "isotope": "2H", "quadrupole_coupling_size_MHz": 0.187, "highest_NQR_line_MHz": 0.141}, "H13": {"Vzz_1e21_V_per_m2": 2.81, "asymmetry": 0.03, "isotope": "2H", "quadrupole_coupling_size_MHz": 0.194, "highest_NQR_line_MHz": 0.147}, "H14": {"Vzz_1e21_V_per_m2": 2.91, "asymmetry": 0.06, "isotope": "2H", "quadrupole_coupling_size_MHz": 0.201, "highest_NQR_line_MHz": 0.154}, "H15": {"Vzz_1e21_V_per_m2": 2.65, "asymmetry": 0.06, "isotope": "2H", "quadrupole_coupling_size_MHz": 0.183, "highest_NQR_line_MHz": 0.14}, "H16": {"Vzz_1e21_V_per_m2": 2.77, "asymmetry": 0.03, "isotope": "2H", "quadrupole_coupling_size_MHz": 0.192, "highest_NQR_line_MHz": 0.145}, "Ni": {"Vzz_1e21_V_per_m2": -2.13, "asymmetry": 0.77, "isotope": "61Ni", "quadrupole_coupling_size_MHz": 8.33, "highest_NQR_line_MHz": 4.56}, "C1": {"Vzz_1e21_V_per_m2": -2.53, "asymmetry": 0.85}, "C2": {"Vzz_1e21_V_per_m2": 3.27, "asymmetry": 0.14}, "C3": {"Vzz_1e21_V_per_m2": 2.92, "asymmetry": 0.3}, "C4": {"Vzz_1e21_V_per_m2": 3.25, "asymmetry": 0.32}, "C5": {"Vzz_1e21_V_per_m2": 2.91, "asymmetry": 0.16}, "C6": {"Vzz_1e21_V_per_m2": 3.25, "asymmetry": 0.14}, "C7": {"Vzz_1e21_V_per_m2": 2.64, "asymmetry": 0.58}, "C8": {"Vzz_1e21_V_per_m2": 3.85, "asymmetry": 0.16}, "C9": {"Vzz_1e21_V_per_m2": 3.58, "asymmetry": 0.3}, "C10": {"Vzz_1e21_V_per_m2": 2.94, "asymmetry": 0.23}, "C11": {"Vzz_1e21_V_per_m2": 3.97, "asymmetry": 0.15}, "C12": {"Vzz_1e21_V_per_m2": -0.53, "asymmetry": 0.78}, "O1": {"Vzz_1e21_V_per_m2": -13.3, "asymmetry": 0.78, "isotope": "17O", "quadrupole_coupling_size_MHz": 8.22, "highest_NQR_line_MHz": 2.25}, "O2": {"Vzz_1e21_V_per_m2": -10.9, "asymmetry": 0.77, "isotope": "17O", "quadrupole_coupling_size_MHz": 6.73, "highest_NQR_line_MHz": 1.85}, "O3": {"Vzz_1e21_V_per_m2": -11.3, "asymmetry": 0.84, "isotope": "17O", "quadrupole_coupling_size_MHz": 7.0, "highest_NQR_line_MHz": 1.9}, "O4": {"Vzz_1e21_V_per_m2": 14.7, "asymmetry": 0.98, "isotope": "17O", "quadrupole_coupling_size_MHz": 9.09, "highest_NQR_line_MHz": 2.41}, "O5": {"Vzz_1e21_V_per_m2": -12.7, "asymmetry": 0.61, "isotope": "17O", "quadrupole_coupling_size_MHz": 7.86, "highest_NQR_line_MHz": 2.22}}}, "ground_state": {"method": "r²SCAN+rVV10", "program": "our DFT code", "energy_above_hull_meV_per_atom": 125, "magnetic_order": "ferromagnetic", "kind_of_order_is_decided_in_this_method": false}, "notes_on_the_results": {"notes": ["By Löwdin's projections, N's p orbital along the axis of Vzz holds 1.56 electrons, and the two across it 1.18 each on average. These counts move charge from anions to cations, so they compare only between sites with like neighbours, and to about 0.03 electron. In our tests such counts followed large changes of a gradient, but not always those of about 10%.", "Where the asymmetry is near 1, Vzz's sign and axis say little.", "The remaining notes are on the crystal's structure and ground state.", "Its volume ends 8% smaller than in the measured structure from which it began. The calculation leaves out thermal and zero-point expansion.", "The magnetic order is undecided, since the lowest states are too close to rank with confidence. The spins lie 7.2 Å or more apart and hardly couple, so they would be paramagnetic at all but the lowest temperatures.", "The gap depends on the order: in r²SCAN+rVV10 and on the same k-points, another state, with opposed spins and no net moment, has a gap that is 0.06 eV wider."]}, "run_times": {"this_property": ["Our DFT code, r²SCAN+rVV10 single point with electric field gradients (69 atoms, 72 k-points, spin-polarised): 2.0 min on 16 vCPUs (Intel Xeon).", "Our DFT code, r²SCAN+rVV10 single point (69 atoms, 72 k-points, spin-polarised): 4.5 min on 16 vCPUs (Intel Xeon).", "Together these used 1.7 vCPU-hours."]}}